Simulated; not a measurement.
{"formula": "Sr2Al2Si3", "space_group": "C2/m", "property": "relaxed structure and formation energy", "method": {"name": "r²SCAN", "program": "dft", "known_error": "On alloys and other crystals with few anions or none in our tests, it missed measured formation enthalpies by 0.05 eV per atom and volumes by 1.5% on average. Its competing phases and elements may have used any of our builds. Put on one zero, their energies agreed within 0.13 meV per atom in nine of ten, but about one magnetic run in fifty ended in another state."}, "notes": ["A learned potential took the relaxation's first steps, and DFT finished it. No distortion of lower symmetry was looked for, except any that an order of spins or orbitals brings, so the crystal may be unstable against one.", "The hull is built from a list of measured and predicted phases of these elements, in the same method. Most of those were relaxed by a learned potential and then loosely by DFT, which in a few left the potential's cell as it was.", "The states at the Fermi level are averaged over about 0.1 eV.", "A label such as Sr1 counts that element's sites, in the structure's order.", "The formation energy is relative to fcc Sr (ferromagnetic in r²SCAN, unlike the real metal; the moments lower that metal by about 8 meV per Sr atom), fcc Al and diamond Si.", "Our list of phases has no other structure of this formula, so none was compared."], "values": {"formation_energy_eV_per_atom": -0.368, "energy_above_hull_meV_per_atom": 50, "cohesive_energy_eV_per_atom": 3.91, "band_gap_eV": 0.0, "states_at_fermi_level_per_eV_per_atom": 0.36, "unenhanced_sommerfeld_coefficient_mJ_per_K2_per_mol_of_atoms": 0.84, "density_g_per_cm3": 3.03, "volume_Å3_per_atom": 24.52, "magnetic_order": "none", "dimensions_of_bonding": 3, "is_polar": false, "nearest_neighbours_Å": {"Si–Si": 2.31, "Al–Si": 2.52, "Sr–Si": 3.12}, "neighbours": {"Sr1": "7 Si at 3.20 to 3.35 Å, 3 Al (2 at 3.41 and 1 at 3.52 Å) and 1 Sr at 3.81 Å", "Sr2": "6 Si at 3.12 to 3.29 Å, 5 Al (2 at 3.63, 2 at 3.75 and 1 at 3.78 Å) and 1 Sr at 3.81 Å", "Al1": "4 Si (2 at 2.52, 1 at 2.54 and 1 at 2.61 Å), 3 Al (1 at 2.88 and 2 at 3.14 Å) and 3 Sr (1 at 3.52 and 2 at 3.63 Å)", "Al2": "4 Si (3 at 2.54 and 1 at 2.64 Å), 2 Al at 3.14 Å and 2 Sr at 3.41 Å", "Si1": "4 Al (3 at 2.54 and 1 at 2.61 Å) and 3 Sr (1 at 3.14 and 2 at 3.20 Å)", "Si2": "3 Al (2 at 2.52 and 1 at 2.54 Å) and 4 Sr (1 at 3.12, 2 at 3.20 and 1 at 3.29 Å)", "Si3": "1 Si at 2.31 Å, 1 Al at 2.64 Å (Si–Si–Al 123°) and 6 Sr (2 at 3.28, 2 at 3.29 and 2 at 3.35 Å)"}, "lowest_mixture_of_other_formulas": [{"formula": "SrAlSi", "space_group": "P-6m2", "share_of_atoms": 0.429, "formation_energy_eV_per_atom": -0.466, "structure_is_from": "the Materials Project"}, {"formula": "SrAl2Si2", "space_group": "P-3m1", "share_of_atoms": 0.357, "formation_energy_eV_per_atom": -0.357, "structure_is_from": "the Materials Project"}, {"formula": "SrSi2", "space_group": "P4_132", "share_of_atoms": 0.214, "formation_energy_eV_per_atom": -0.424, "structure_is_from": "the Materials Project"}], "energy_above_that_mixture_meV_per_atom": 50}, "structure": {"cell": {"a": 16.706, "b": 4.174, "c": 12.089, "beta": 125.46}, "sites": [["Sr", "4i", 0.1185, 0, 0.4591], ["Sr", "4i", 0.2323, 0, 0.8385], ["Al", "4i", 0.0816, 0, 0.1414], ["Al", "4i", 0.4671, 0, 0.1943], ["Si", "4i", 0.1039, 0, 0.9511], ["Si", "4i", 0.3522, 0, 0.715], ["Si", "4i", 0.4371, 0, 0.3857]], "relaxed_in": "r²SCAN", "before_relaxation": {"source": "a calculated one from the Alexandria database", "space_group": "C2/m", "cell": {"a": 16.717, "b": 4.175, "c": 12.136, "beta": 125.56}, "sites": [["Sr", "4i", 0.1178, 0, 0.4581], ["Sr", "4i", 0.2322, 0, 0.8383], ["Al", "4i", 0.0819, 0, 0.1411], ["Al", "4i", 0.4663, 0, 0.1954], ["Si", "4i", 0.1046, 0, 0.9513], ["Si", "4i", 0.3515, 0, 0.714], ["Si", "4i", 0.4358, 0, 0.3853]]}}, "notes_on_the_results": {"notes": ["The relaxed crystal is itself among the listed phases, one from Alexandria.", "No moments survive from a start with parallel spins."]}, "run_times": {"relaxation_and_ground_state": ["The learned potential PET-MAD, first guess at the structure, which DFT may not use (14 atoms): 13 s on 4 vCPUs (Intel Xeon).", "r²SCAN single point, 2 runs (14 atoms): 5 s (108 k-points, light settings) and 16 s (36 k-points, spin-polarised) on 4 vCPUs (AMD EPYC).", "r²SCAN single point, 2 runs (14 atoms): 8 s (108 k-points, spin-polarised, light settings) and 9 s (288 k-points) on 16 vCPUs (AMD EPYC).", "r²SCAN relaxation (14 atoms, 120 k-points, 6 steps): 13 s on 16 vCPUs (AMD EPYC).", "r²SCAN single point with band energies (14 atoms, 144 k-points, bands at 232 k-points): 14 s on 16 vCPUs (AMD EPYC).", "Together these used 14 vCPU-minutes."]}}